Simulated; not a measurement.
{"formula": "MnInO3", "space_group": "P6_3cm", "property": "band gap and magnetic moments under pressure", "method": {"name": "r²SCAN+U (U = 1.7 eV on Mn), from cells of slightly less and more volume with the shape and atoms relaxed, at 0 K", "program": "dft", "known_error": "In our tests of r²SCAN on nine mostly stiff crystals without moments, the gap's dE/d ln V was on average 1.0 eV from the measured one and its dE/dP 7 meV per GPa, though a soft crystal's error per GPa can be many times that, and those tests say nothing of a magnet's slopes."}, "notes": ["The remaining notes are on the crystal's structure and ground state.", "In our tests on oxides, the gap in r²SCAN with a U missed measured ones by 0.5 eV on average, and was about as often too wide as too narrow.", "r²SCAN+U can choose the wrong magnetic order, or give one to a crystal that really has none."], "values": {"gap_slope_with_pressure_meV_per_GPa": 7.7, "gap_slope_with_log_volume_eV": -1.42, "least_direct_gap_slope_with_log_volume_eV": -1.42, "log_moment_slope_with_log_volume": 0.33, "hydrostatic_bulk_modulus_GPa": 184}, "structure": {"cell": {"a": 5.912, "c": 11.477}, "sites": [["Mn", "6c", 0.3347, 0, 0], ["In", "2a", 0, 0, 0.228], ["In", "4b", "1/3", "2/3", 0.2634], ["O", "2a", 0, 0, 0.026], ["O", "4b", "1/3", "2/3", 0.4831], ["O", "6c", 0.3097, 0, 0.8348], ["O", "6c", 0.3591, 0, 0.1646]], "relaxed_in": "r²SCAN+U (U = 1.7 eV on Mn)", "starting_structure": "a calculated one from the Materials Project"}, "ground_state": {"method": "r²SCAN+U", "program": "dft", "energy_above_hull_meV_per_atom": 0, "band_gap_eV": 1.18, "magnetic_order": "ferrimagnetic"}, "notes_on_the_results": {"notes": ["With 2% less and more volume (steps of 0.02 in ln V), and the shape and atoms relaxed, in the same magnetic order, the pressure changes by +3.84 and −3.52 GPa, which is a bulk modulus of 184 GPa. Each 1% of volume changes a by 0.37% and c by 0.26%.", "The r²SCAN+U gap changes by +28 meV when squeezed and by −29 meV when stretched, so dE/d ln V is −1.42 eV and dE/dP is 7.7 meV per GPa.", "The gap stays direct, so the least direct gap has nearly the same slope.", "The integral of the spin density's size, which is 0.81 μB per atom, changes by −0.65% when squeezed and by +0.67% when stretched, so d ln m/d ln V is 0.33. The net moment doesn't change.", "The remaining notes are on the crystal's structure and ground state.", "The crystal's relaxation began in space group P-3c1 with 30 atoms in the primitive cell, and didn't keep that symmetry."]}, "run_times": {"this_property": ["r²SCAN+U relaxation in a fixed cell, 7 runs (30 atoms, 120 k-points, spin-polarised): from 63 s (1 step) to 2.7 min (5 steps) on 16 vCPUs (AMD EPYC), summing to 15 min.", "r²SCAN+U single point with band energies, 3 runs (30 atoms, 120 k-points, bands at 41 k-points, spin-polarised): 63 to 72 s each on 16 vCPUs (AMD EPYC), summing to 3.5 min.", "Together these used 4.9 vCPU-hours."]}}